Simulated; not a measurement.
{"formula": "BaTi2F10", "space_group": "C2/c", "property": "point defect", "of": {"defect": "Y on Ba's site"}, "method": {"name": "r²SCAN supercell at one k-point, searched from several starting structures in PBEsol, relaxed in VASP, given its energies by single points in our DFT code, corrected for its size, and set against HSE06's band edges", "program": "VASP 6.6.1 for the supercells' structures, with our DFT code for their energies, our DFT code for the band edges and the permittivity, and pydefect 0.10.1 for the correction", "known_error": "Twenty donors' levels were 0.15 eV from measured ones on average, but the seven deeper than 0.1 eV were 0.4 off and the worst 1.4; formation energies were 0.5 eV off for Schottky and Frenkel pairs, nearly all in halides, and a like calculation of neutral oxygen vacancies was 0.8 eV off. All those tests but the oxygen vacancies' had VASP's energies for the supercells, and not our DFT code's. The cells weren't relaxed again in our DFT code, which would usually change the energies only slightly. A capture's relaxation and emission peak are more sensitive to that."}, "notes": ["Charges from +1 to −1 were calculated, in a supercell of 78 atoms whose images lie 10.9 Å apart. There, at one mean-value k-point, away from Γ, VASP relaxed twelve defect structures with PBEsol, and then, with r²SCAN, the best at each charge that the defect held. A relaxation stops, often at its first step in the second functional, once it is predicted to gain under 4 meV more in the first or 8 meV in the second, and that gain is counted. One that runs out of steps may have up to 50 meV left. The size correction (after Kumagai and Oba) uses a static permittivity of 9.0 to 12.4 by axis.", "Only the nearest neighbours are listed, so longer bonds may be left out. Where Y has a partly filled d shell, its levels are less sure, since r²SCAN misplaces such a shell. HSE06 often makes so wide a gap too narrow, by a few tenths of an eV or, in the widest, by over 2 eV, so levels may lie further from one edge or both than is given, and one just inside the true gap may be missed. The edges' error also passes into the formation energies of charged states, and of those with a shallow or localised carrier.", "The remaining notes are on the crystal's structure and ground state.", "The gap of a halide in r²SCAN is typically 25 to 35% too narrow, by our tests."], "caution": "Some of these results are doubtful; see the notes after them.", "structure": {"cell": {"a": 6.016, "b": 14.763, "c": 8.387, "beta": 107.08}, "sites": [["Ba", "4e", 0, 0.0763, 0.25], ["Ti", "8f", 0.1936, 0.343, 0.1061], ["F", "4e", 0, 0.294, 0.25], ["F", "4e", 0, 0.8026, 0.25], ["F", "8f", 0.0814, 0.3607, 0.552], ["F", "8f", 0.1621, 0.208, 0.0757], ["F", "8f", 0.1835, 0.059, 0.9854], ["F", "8f", 0.2258, 0.4294, 0.2674]], "relaxed_in": "r²SCAN", "starting_structure": "a guess, made by putting other elements into another crystal's structure, and relaxing or resizing it with learned potentials"}, "values": {"host_band_gap_eV": 6.2, "stable_charges": [1, 0], "further_charges_may_be_stable": true, "transition_levels": [{"charges": "+1/0", "above_valence_band_eV": 4.49, "below_conduction_band_eV": 1.71, "kind": "electron localised at the defect"}], "formation_energy_with_fermi_level_at_valence_band_top_eV": {"+1": -3.7, "0": 0.79}, "formation_energy_with_fermi_level_in_mid_gap_eV": -0.6, "growth_for_these_energies": {"favours_the_defect": "most", "chemical_potentials_from_elements_at_0_K_eV": {"Y": -7.77, "Ba": -6.64}, "in_equilibrium_with": ["the phases into which the crystal would decompose, in its place", "solid TiF₄ from the Materials Project", "solid BaTiF₆ from the Materials Project", "solid TiF₃ from the Materials Project", "solid YTiF₇ (structure by analogy)"]}, "unpaired_electrons": {"+1": 0, "0": 1}, "capture_of_a_carrier": {"charge_before": 0, "captures": "hole", "zero_phonon_line_eV": 4.49, "relaxation_energy_eV": 1.3, "mean_phonon_energy_meV": 66, "huang_rhys_factor": 19.7, "classical_barrier_to_nonradiative_capture_eV": 1.94, "emission_peak_if_radiative_eV": 3.18, "emission_width_at_300_K_eV": 0.75}}, "ground_state": {"method": "r²SCAN", "program": "our DFT code", "energy_above_hull_meV_per_atom": 32, "magnetic_order": "none"}, "notes_on_the_results": {"notes": ["Aligned by the mean electrostatic potential, HSE06's valence-band top lies 1.04 eV below r²SCAN's, and its conduction-band bottom 0.63 eV above r²SCAN's, whose gap is 4.53 eV with the supercell's settings. Unless it is said below, a deep level stays put while those edges move, so its depth changes by that edge's shift.", "The formation energies and levels are from single points in our DFT code with r²SCAN, at the same k-point, on the structures that VASP relaxed: the perfect cell's and the defect's at charges of +1, 0 and −1, and also as the trapped electron distorts it. The elements' energies are our DFT code's too, as the chemical potentials are. The structures, the spins, the orbitals that decide which states count and the relaxation that follows a capture are VASP's. So are r²SCAN's own gap and band edges above, and the energy by which the perfect crystal traps a carrier, which therefore compares only roughly with the energies here.", "At the level (+1/0) the electron is localised on a single Ti (one with 7 F neighbours). Its energy is taken from the orbital that it fills, in the distorted cell with that orbital empty, since r²SCAN would spread it out, and moves with the conduction-band bottom from r²SCAN to HSE06. It isn't known whether the defect can turn negative, since no starting structure put a second electron into the first one's distortion.", "At a charge of +1, it has 7 F at 2.20 to 2.40 Å, where Ba had 11 F at 2.74 to 3.21 Å (of which 4 F are now 3.22 to 3.99 Å away), and lies 0.6 Å off the site. At a charge of 0 the defect has the localised electron. 89% of its orbital is on one Ti. The Ti's 7 bonds to F, of 1.80 to 2.02 Å, lengthen by between 0.04 and 0.15 Å.", "These energies put the crystal 32 meV per atom above its competing phases of other formulas, so it is taken as level with them, which narrows the chemical potentials' range or fixes them.", "At a charge of 0 the defect can capture a hole from the valence-band top, which frees 4.49 eV. The atoms then move, by 1.9 amu^½ Å in mass-weighted distance, and give 1.30 eV to phonons, so the emission peaks at 3.18 eV. Of that relaxation, 0.53 eV is the correction for the cell's size, mostly for the ions' polarisation beyond it. The motion and its forces are only those within the cell. By the forces that set off that motion, the phonons' mean energy is 66 meV, and so the Huang–Rhys factor is 20. That makes the band 0.69 eV wide at half its height in the cold, and 0.75 eV at 300 K. The two states' parabolas cross 1.9 eV up, which is the classical barrier to capture without light. Any error in HSE06's gap passes into these energies. Stiff modes rule the phonons' mean energy, so the Huang–Rhys factor is a lower bound. The hole is taken from its band's edge, though by this method it first traps itself in this crystal, by 1.91 eV, which would lower the zero-phonon line by as much. In our tests in GaN, this method's emission peaks were 0.15 to 0.9 eV too low.", "At a charge of −1 the extra electrons spread widely from each of the search's usual starting structures that settled in PBEsol, whose conduction band lies too low. A DX centre isn't ruled out.", "By this method an electron also traps itself in the perfect crystal, by 1.13 eV, so no more than the rest of its depth binds it to the defect.", "F₂ is taken as no richer than at 1000 K and 1 bar, and all else is at 0 K. With the Fermi level less than 3.70 eV above the valence-band top its energy is below zero, so it would form until it had pushed the Fermi level back."]}, "run_times": {"this_property": ["Our DFT code, r²SCAN single point (26 atoms, 40 k-points): 16 s on 4 vCPUs (Intel Xeon).", "Our DFT code, HSE06 single point with band energies (26 atoms, 20 k-points, bands at 2 k-points): 2.2 min on 16 vCPUs (Intel Xeon).", "Our DFT code, r²SCAN single point with band energies (26 atoms, 60 k-points, bands at 4 k-points): 6 s on 16 vCPUs (AMD EPYC).", "Our DFT code, r²SCAN DFPT Γ-point phonons, permittivity and Born charges with their ground state (26 atoms, 40 k-points, further k-points of its own for the field's response): 66 s on 16 vCPUs (AMD EPYC).", "pydefect, finite-size charge corrections, 23 runs: 2 to 5 s each on 4 vCPUs, summing to 72 s.", "Our DFT code, r²SCAN single point, 5 runs (78 atoms, 1 k-point): from 18 s (charged cell) to 1.9 min (spin-polarised) on 4 vCPUs (Intel Xeon), summing to 4.3 min.", "Our DFT code, r²SCAN single point with band energies (26 atoms, 60 k-points, bands at 13 k-points): 46 s on 4 vCPUs (Intel Xeon).", "Its runs, timed or not, include those on the perfect crystal, and any on an element, but not those behind its hull of competing phases."]}}